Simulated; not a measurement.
{"formula": "As2O5", "space_group": "P2_12_12_1", "property": "point defect", "of": {"defect": "interstitial O"}, "method": {"name": "r²SCAN supercell at one k-point, searched from several starting structures in PBEsol, corrected for its size, and set against HSE06's band edges", "program": "VASP 6.6.1, with our DFT code for the band edges and the permittivity, and pydefect 0.10.1 for the correction"}, "notes": ["Charges from 0 to −2 were calculated, in a supercell of 84 atoms whose images lie 9.7 Å apart. There, at one mean-value k-point, away from Γ, VASP relaxed eleven defect structures with PBEsol, and then, with r²SCAN, the best at each charge that the defect held. A relaxation stops, often at its first step in the second functional, once it is predicted to gain under 4 meV more in the first or 8 meV in the second, and that gain is counted. One that runs out of steps may have up to 50 meV left. The size correction (after Kumagai and Oba) uses a static permittivity of 7.9 to 10.5 by axis.", "The remaining notes are on the crystal's structure and ground state.", "The gap in r²SCAN is typically 20 to 30% too narrow, by our tests."], "caution": "Some of these results are doubtful; see the notes after them.", "values": {"host_band_gap_eV": 3.77, "stable_charges": [0, -1], "further_charges_may_be_stable": true, "transition_levels": [{"charges": "0/-1", "above_valence_band_eV": 3.0, "below_conduction_band_eV": 0.77}], "formation_energy_with_fermi_level_at_valence_band_top_eV": {"0": 3.3, "-1": 6.3, "-2": 10.22}, "formation_energy_with_fermi_level_in_mid_gap_eV": 3.3, "growth_for_these_energies": {"chemical_potentials_from_elements_at_0_K_eV": {"O": -1.03}, "in_equilibrium_with": ["solid AsO₂ from the Materials Project"]}, "unpaired_electrons": {"0": 0, "-1": 1}, "capture_of_a_carrier": {"charge_before": -1, "captures": "hole", "zero_phonon_line_eV": 3.0, "relaxation_energy_eV": 2.65, "mean_phonon_energy_meV": null, "huang_rhys_factor": null, "classical_barrier_to_nonradiative_capture_eV": null, "emission_peak_if_radiative_eV": null, "emission_width_at_300_K_eV": null}}, "structure": {"cell": {"a": 4.643, "b": 8.49, "c": 8.692}, "sites": [["As", "4a", 0.1156, 0.0326, 0.284], ["As", "4a", 0.1221, 0.6528, 0.902], ["O", "4a", 0.0492, 0.0049, 0.4748], ["O", "4a", 0.0965, 0.3161, 0.5408], ["O", "4a", 0.1392, 0.1088, 0.7538], ["O", "4a", 0.1755, 0.52, 0.3306], ["O", "4a", 0.2109, 0.2233, 0.2525]], "relaxed_in": "r²SCAN", "starting_structure": "a measured one from the Crystallography Open Database"}, "ground_state": {"method": "r²SCAN", "program": "our DFT code", "energy_above_hull_meV_per_atom": 0, "magnetic_order": "none"}, "notes_on_the_results": {"notes": ["Aligned by the mean electrostatic potential, HSE06's valence-band top lies 0.91 eV below r²SCAN's, and its conduction-band bottom 0.38 eV above r²SCAN's, whose gap is 2.48 eV with the supercell's settings. Unless it is said below, a deep level stays put while those edges move, so its depth changes by that edge's shift.", "At a charge of −1, with one unpaired electron and 79% of the atoms' spin on one O, it has 1 As at 1.77 Å. At a charge of 0, it has 1 O at 1.47 Å and 1 As at 1.75 Å.", "By these energies the crystal can't form from O₂ at 1000 K and 1 bar (−1.10 eV for O), so the growth that needs the least of that gas is taken, whether or not it is the best. From its element at 0 K, whatever else that would form, it costs 1.03 eV less.", "At a charge of −1 the defect can capture a hole from the valence-band top, which frees 3.00 eV. The atoms then rearrange, by 10.2 amu^½ Å in mass-weighted distance, and give 2.65 eV to phonons, so the emission peaks at 0.36 eV. Of that relaxation, 0.27 eV is the correction for the cell's size, mostly for the ions' polarisation beyond it. The motion and its forces are only those within the cell. An atom moves by 1.5 Å or more, so that distance is too long if a like site lies nearer. By the forces that set off that motion, the phonons' mean energy is 21 meV, and so the Huang–Rhys factor is 126. That makes the band 0.55 eV wide at half its height in the cold, and 0.89 eV at 300 K. The two states' parabolas cross 0.01 eV up, which is the classical barrier to capture without light. Any error in HSE06's gap passes into these energies. One pair of parabolas doesn't describe so long a move, so the phonons' energy, the Huang–Rhys factor and the barrier can't be trusted. By these energies so much of what the capture frees goes to phonons that it would hardly give light, so its peak and width are only for information. The hole is taken from its band's edge, though by this method it first traps itself in this crystal, by 0.84 eV, which would lower the zero-phonon line by as much. In our tests in GaN, this method's emission peaks were 0.15 to 0.9 eV too low.", "No run was made at a positive charge, since the search stops where PBEsol shows no level of the defect's own for more holes, so such a state isn't ruled out. Not every starting structure settled in the search for a distortion that traps a hole at a charge of −2, so a lower state at a charge of −1 may have been missed.", "These further numbers aren't settled. At a charge of −1 the search for a trapped hole found one that is bound by 3.46 eV, but its level reached the gap's other edge, where this method can't follow it.", "Each charge's spin was chosen at a k-point that splits degenerate levels, and in PBEsol unless another came close there, so a higher one may be the true one. Only its likeliest places were calculated, so a lower one may have been missed. Only the nearest neighbours are listed, so longer bonds may be left out. HSE06 often makes so wide a gap too narrow, by a few tenths of an eV or, in the widest, by over 2 eV, so levels may lie further from one edge or both than is given, and one just inside the true gap may be missed. The edges' error also passes into the formation energies of charged states, and of those with a shallow or localised carrier."], "on_the_method": {"known_error": "This sort of defect wasn't checked systematically, but donors' levels deeper than 0.1 eV were 0.4 eV from measured ones on average, and anion vacancies' 0.6 eV; formation energies were 0.5 eV off for Schottky and Frenkel pairs, nearly all in halides, and a like calculation of neutral oxygen vacancies was 0.8 eV off."}}, "run_times": {"this_property": ["Our DFT code, r²SCAN single point (28 atoms, 45 k-points): 20 s on 4 vCPUs (Intel Xeon).", "Our DFT code, HSE06 single point (28 atoms, 45 k-points): 86 s on 16 vCPUs (AMD EPYC).", "Our DFT code, r²SCAN single point with band energies (28 atoms, 72 k-points, bands at 4 k-points): 37 s on 4 vCPUs (Intel Xeon).", "Our DFT code, r²SCAN DFPT Γ-point phonons, permittivity and Born charges with their ground state (28 atoms, 54 k-points, further k-points of its own for the field's response): 2.8 min on 16 vCPUs (AMD EPYC).", "pydefect, finite-size charge corrections, 17 runs: 2 to 4 s each on 4 vCPUs (AMD EPYC), summing to 45 s.", "Its runs, timed or not, include those on the perfect crystal, and any on an element, but not those behind its hull of competing phases."]}}